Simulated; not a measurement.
{"formula": "Ag3B6O10I", "space_group": "Pnma", "property": "relaxed structure and formation energy", "method": {"name": "r²SCAN", "program": "dft", "known_error": "On oxides and halides in our tests, it missed measured formation enthalpies by 0.07 eV per atom and volumes by 1% on average. Its competing phases and elements may have used any of our builds. Put on one zero, their energies agreed within 0.13 meV per atom in nine of ten, but about one magnetic run in fifty ended in another state."}, "notes": ["A learned potential took the relaxation's first steps, and DFT finished it. No distortion of lower symmetry was looked for, except any that an order of spins or orbitals brings, so the crystal may be unstable against one.", "The values with spin–orbit coupling rest on a further run, with no atom moved. All the others leave it out.", "The hull is built from a list of measured and predicted phases of these elements, in the same method. Most of those were relaxed by a learned potential and then loosely by DFT, which in a few left the potential's cell as it was.", "In our tests the cohesive energies of 22 transition metals missed by 0.4 eV per atom on average, and a compound carries its elements' errors in proportion.", "A label such as Ag1 counts that element's sites, in the structure's order.", "Our list of phases has no other structure of this formula, so none was compared.", "r²SCAN puts Cu's and Ag's filled d levels too high, so such a compound's gap is typically 0.8 to 1.5 eV too narrow, and can close."], "values": {"formation_energy_eV_per_atom": -2.011, "energy_above_hull_meV_per_atom": 0, "cohesive_energy_eV_per_atom": 5.78, "band_gap_eV": 3.03, "gap_is_direct": true, "least_direct_gap_eV": 3.03, "density_g_per_cm3": 4.26, "volume_Å3_per_atom": 13.15, "magnetic_order": "none", "formation_energy_with_spin_orbit_eV_per_atom": -2.009, "band_gap_with_spin_orbit_eV": 2.98, "least_direct_gap_with_spin_orbit_eV": 2.98, "dimensions_of_bonding": 3, "is_polar": false, "nearest_neighbours_Å": {"B–O": 1.36, "Ag–O": 2.36, "Ag–I": 2.69}, "neighbours": {"Ag1": "3 O (2 at 2.40 and 1 at 2.57 Å), 1 I at 2.77 Å and 2 Ag at 2.94 Å [AgO₃I, with angles of 77, 86, 100 and 141°; 1 more O at 3.06 Å]", "Ag2": "3 O (1 at 2.36, 1 at 2.39 and 1 at 2.55 Å), 1 I at 2.69 Å and 2 Ag at 2.76 and 2.94 Å [AgO₃I, with angles of 57 to 144°]", "B1 and B3": "4 O at 1.44 to 1.53 Å", "B2 and B4": "3 O at 1.36 to 1.38 Å", "O1, O3, O4, O5 and O6": "2 B at 1.36 to 1.47 Å (123 to 133° apart) and 1 Ag at 2.36 to 2.57 Å", "O2": "3 B (2 at 1.51 and 1 at 1.53 Å)", "I": "3 Ag (2 at 2.69 and 1 at 2.77 Å)"}, "shortest_distances_of_other_pairs_Å": {"Ag–B": 2.88}, "lowest_mixture_of_other_formulas": [{"formula": "AgB3O5", "space_group": "Pna2_1", "share_of_atoms": 0.9, "formation_energy_eV_per_atom": -2.19, "structure_is_by_analogy": true}, {"formula": "AgI", "space_group": "P6_3mc", "share_of_atoms": 0.1, "formation_energy_eV_per_atom": -0.311, "structure_is_from": "the Materials Project"}], "energy_above_that_mixture_meV_per_atom": -9}, "measured": ["Measured at 293 K: a = 12.757 Å, b = 9.705 Å and c = 8.430 Å (Volkov et al., CrystEngComm, 2022; COD 7244954). The relaxed volume is 0.8% larger. In the measured cell, the relaxed fractional coordinates put every atom within 0.17 Å of its measured place. One Ag atom's nearest Ag in the measured crystal lies at 2.86 Å, and in the relaxed one those two lie 2.76 Å apart. Either the calculation or the measurement may be at fault, since published coordinates are often much less sure than the cell.", "Measured: volume 13.04 Å³/atom (293 K, diffraction)."], "structure": {"cell": {"a": 12.815, "b": 9.752, "c": 8.418}, "sites": [["Ag", "4c", 0.1149, 0.25, 0.0232], ["Ag", "8d", 0.0507, 0.1085, 0.3151], ["B", "4c", 0.1698, 0.25, 0.6268], ["B", "4c", 0.4732, 0.25, 0.8126], ["B", "8d", 0.1946, 0.618, 0.309], ["B", "8d", 0.2344, 0.0137, 0.5615], ["O", "4c", 0.0771, 0.25, 0.7228], ["O", "4c", 0.2637, 0.25, 0.7387], ["O", "8d", 0.0808, 0.6296, 0.3268], ["O", "8d", 0.1751, 0.1273, 0.5254], ["O", "8d", 0.213, 0.5065, 0.2013], ["O", "8d", 0.2443, 0.5959, 0.4618], ["I", "4c", 0.4124, 0.25, 0.3617]], "relaxed_in": "r²SCAN", "before_relaxation": {"source": "a measured one from the Crystallography Open Database", "space_group": "Pnma", "cell": {"a": 12.757, "b": 9.705, "c": 8.43}, "sites": [["Ag", "4c", 0.1134, 0.25, 0.018], ["Ag", "8d", 0.0393, 0.1028, 0.3206], ["B", "4c", 0.1711, 0.25, 0.6251], ["B", "4c", 0.4739, 0.25, 0.813], ["B", "8d", 0.1938, 0.6169, 0.3056], ["B", "8d", 0.2356, 0.014, 0.5577], ["O", "4c", 0.0778, 0.25, 0.7229], ["O", "4c", 0.2657, 0.25, 0.7363], ["O", "8d", 0.0797, 0.629, 0.3275], ["O", "8d", 0.1747, 0.1273, 0.5251], ["O", "8d", 0.2102, 0.5056, 0.1964], ["O", "8d", 0.2457, 0.5941, 0.4563], ["I", "4c", 0.414, 0.25, 0.3588]]}}, "notes_on_the_results": {"notes": ["Through its 3 O and 1 I, Ag1 shares corners with 2 Ag (Ag–I–Ag 65°) and 6 B. Through its 3 O and 1 I, Ag2 shares an edge with 1 B, and corners with 2 Ag (Ag–I–Ag 62 to 65°) and 4 B. Through its 4 O, B1 shares corners with 3 Ag and 5 B (B–O–B 121 to 133°). Through their 3 O, B2 and B4 each share corners with 3 Ag and 3 B (B–O–B 123 to 133°). Through its 4 O, B3 shares an edge with 1 Ag, and corners with 1 Ag and 5 B (B–O–B 116 to 128°).", "The formation energy is relative to fcc Ag, α-rhombohedral B, O₂ molecules and solid I₂.", "The relaxed crystal is itself among the listed phases, and the Materials Project or the COD lists a sample in its space group.", "No moments survive from a start with parallel spins.", "The band gap is direct, at Γ."]}, "run_times": {"relaxation_and_ground_state": ["The learned potential PET-MAD, first guess at the structure, which DFT may not use (80 atoms): 25 s on 4 vCPUs (AMD EPYC).", "r²SCAN single point, 3 runs (80 atoms): from 14 s (8 k-points) to 34 s (12 k-points, spin-polarised) on 16 vCPUs, summing to 70 s.", "r²SCAN relaxation (80 atoms, 12 k-points, 6 steps): 38 s on 16 vCPUs (Intel Xeon).", "r²SCAN single point with band energies, 2 runs (80 atoms, 12 k-points): 20 s (bands at 4 k-points) and 40 s (bands at 47 k-points) on 16 vCPUs.", "r²SCAN+SOC single point with band energies (80 atoms, 8 k-points, bands at 12 k-points): 1.7 min on 16 vCPUs (Intel Xeon).", "Together these used 74 vCPU-minutes."]}}